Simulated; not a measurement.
{"series": "Ions by the loss of Cl from WSClₙ, in the gas", "what_changes": "the number of Cl ligands, n", "about": "These values are gathered from the members' own records, and the series may have further members that aren't given here. A pair of members is compared in the methods that have both. The methods disagree on it if two put it in opposite orders, each by more than any stated margin, and it's otherwise too close to tell if one is within that margin. Signs are counted likewise. A percentage is null where the mean size is within the margin. Agreement between methods doesn't show that they're right.", "quantities": [{"quantity": "the threshold at 0 K of dissociative attachment, with the electron on what is lost, in eV", "methods_and_checks": ["A threshold is the least energy that an electron has to bring for the parts at rest, with no barrier or resonance calculated, and a negative one means that the step gives out energy. Single points in PySCF, in a triple-zeta basis with diffuse functions (quadruple zeta for CCSD(T)), on ωB97X-D3(BJ) structures, with a shared spin–orbit shift and, unless the value is vertical, zero-point energy. A member may never have been made. Each ion has the lowest form that any start reached. Other isomers weren't searched for, and may lie lower. Thresholds of attachment aren't checked against measurements."], "members": [{"member": "e⁻ + WSCl → WS + Cl⁻", "note": "The methods disagree on the spin of WS: the quintet is lower in PBE0-D3(BJ) and r²SCAN-D4, by up to 0.31 eV. The relaxed WS is taken as the triplet in every method. The methods disagree on the spin of WS: the singlet is lower in r²SCAN-D4, by up to 0.03 eV. The relaxed WS is taken as the triplet in every method. Its own record has more doubts.", "ωB97M-V": 1.06, "PBE0-D3(BJ)": 1.41, "r²SCAN-D4": 1.6, "B2GP-PLYP-D3(BJ)": 1.18, "CCSD(T)": 1.05}, {"member": "e⁻ + WSCl2 → WSCl + Cl⁻", "note": "The singlet of WSCl2 lies too close to its triplet to be sure of its spin.", "ωB97M-V": 0.96, "PBE0-D3(BJ)": 1.01, "r²SCAN-D4": 1.06, "B2GP-PLYP-D3(BJ)": 1.13, "CCSD(T)": 0.94}, {"member": "e⁻ + WSCl3 → WSCl2 + Cl⁻", "note": "The singlet of WSCl2 lies too close to its triplet to be sure of its spin.", "ωB97M-V": 0.19, "PBE0-D3(BJ)": 0.31, "r²SCAN-D4": 0.38, "B2GP-PLYP-D3(BJ)": 0.49, "CCSD(T)": 0.24}, {"member": "e⁻ + WSCl4 → WSCl3 + Cl⁻", "ωB97M-V": -0.82, "PBE0-D3(BJ)": -0.58, "r²SCAN-D4": -0.45, "B2GP-PLYP-D3(BJ)": -0.41, "CCSD(T)": -0.63}], "agreement": {"margin": 0.05, "all methods": {"on_each_member's_sign": {"agree": 4, "disagree": 0}, "on_each_pair's_order": {"agree": 5, "disagree": 0, "too_close_to_tell": 1}}, "PBE0-D3(BJ) against ωB97M-V": {"on_each_member's_sign": {"agree": 4, "disagree": 0}, "on_each_pair's_order": {"agree": 6, "disagree": 0}, "mean_difference": 0.19, "mean_absolute_difference_as_percent_of_the_mean_size": 25.1, "mean_absolute_difference_in_changes_between_members_as_percent_of_their_mean_size": 15.9}, "r²SCAN-D4 against ωB97M-V": {"on_each_member's_sign": {"agree": 4, "disagree": 0}, "on_each_pair's_order": {"agree": 6, "disagree": 0}, "mean_difference": 0.3, "mean_absolute_difference_as_percent_of_the_mean_size": 39.6, "mean_absolute_difference_in_changes_between_members_as_percent_of_their_mean_size": 23.4}, "B2GP-PLYP-D3(BJ) against ωB97M-V": {"on_each_member's_sign": {"agree": 4, "disagree": 0}, "on_each_pair's_order": {"agree": 5, "disagree": 0, "too_close_to_tell": 1}, "mean_difference": 0.25, "mean_absolute_difference_as_percent_of_the_mean_size": 33.0, "mean_absolute_difference_in_changes_between_members_as_percent_of_their_mean_size": 15.6}, "CCSD(T) against ωB97M-V": {"on_each_member's_sign": {"agree": 4, "disagree": 0}, "on_each_pair's_order": {"agree": 6, "disagree": 0}, "mean_difference": 0.0525, "mean_absolute_difference_as_percent_of_the_mean_size": 8.9, "mean_absolute_difference_in_changes_between_members_as_percent_of_their_mean_size": 10.8}}}, {"quantity": "the threshold at 0 K of dissociative ionisation, in eV", "methods_and_checks": ["A threshold is the least energy that an electron has to bring for the parts at rest, with no barrier or resonance calculated, and a negative one means that the step gives out energy. Single points in PySCF, in a triple-zeta basis with diffuse functions (quadruple zeta for CCSD(T)), on ωB97X-D3(BJ) structures, with a shared spin–orbit shift and, unless the value is vertical, zero-point energy. A member may never have been made. Each ion has the lowest form that any start reached. Other isomers weren't searched for, and may lie lower. The check that follows covers only the members that are marked as within it. On 16 measured thresholds of dissociative ionisation (of halomethanes, three hydrides and three carbonyls), ωB97M-V is off by a mean of 0.25 eV (2.1%), which passes the limit of 3% that was set beforehand, as do its trends."], "members": [{"member": "e⁻ + WSCl → WS⁺ + Cl + 2 e⁻", "note": "In the reference determinant of B2GP-PLYP-D3(BJ), WS⁺ is a mixture of spins (⟨S²⟩ is 4.07, against 3.75 for a pure quartet), which makes B2GP-PLYP-D3(BJ) less sure.", "ωB97M-V": 12.28, "PBE0-D3(BJ)": 12.23, "r²SCAN-D4": 12.32, "B2GP-PLYP-D3(BJ)": 12.21, "CCSD(T)": 12.12}, {"member": "e⁻ + WSCl2 → WSCl⁺ + Cl + 2 e⁻", "note": "The singlet of WSCl2 lies too close to its triplet to be sure of its spin. In the reference determinant of B2GP-PLYP-D3(BJ), WSCl⁺ is a mixture of spins (⟨S²⟩ is 2.20, against 2.00 for a pure triplet), which makes B2GP-PLYP-D3(BJ) less sure.", "ωB97M-V": 12.84, "PBE0-D3(BJ)": 12.81, "r²SCAN-D4": 12.84, "B2GP-PLYP-D3(BJ)": 12.79, "CCSD(T)": 12.73}, {"member": "e⁻ + WSCl3 → WSCl2⁺ + Cl + 2 e⁻", "ωB97M-V": 12.12, "PBE0-D3(BJ)": 12.12, "r²SCAN-D4": 12.12, "B2GP-PLYP-D3(BJ)": 12.13, "CCSD(T)": 12.01}, {"member": "e⁻ + WSCl4 → WSCl3⁺ + Cl + 2 e⁻", "ωB97M-V": 10.58, "PBE0-D3(BJ)": 10.62, "r²SCAN-D4": 10.66, "B2GP-PLYP-D3(BJ)": 10.56, "CCSD(T)": 10.55}], "agreement": {"margin": 0.05, "all methods": {"on_each_member's_sign": {"agree": 4, "disagree": 0}, "on_each_pair's_order": {"agree": 6, "disagree": 0}}, "PBE0-D3(BJ) against ωB97M-V": {"on_each_member's_sign": {"agree": 4, "disagree": 0}, "on_each_pair's_order": {"agree": 6, "disagree": 0}, "mean_difference": -0.01, "mean_absolute_difference_as_percent_of_the_mean_size": 0.3, "mean_absolute_difference_in_changes_between_members_as_percent_of_their_mean_size": 4.3}, "r²SCAN-D4 against ωB97M-V": {"on_each_member's_sign": {"agree": 4, "disagree": 0}, "on_each_pair's_order": {"agree": 6, "disagree": 0}, "mean_difference": 0.03, "mean_absolute_difference_as_percent_of_the_mean_size": 0.3, "mean_absolute_difference_in_changes_between_members_as_percent_of_their_mean_size": 4.0}, "B2GP-PLYP-D3(BJ) against ωB97M-V": {"on_each_member's_sign": {"agree": 4, "disagree": 0}, "on_each_pair's_order": {"agree": 6, "disagree": 0}, "mean_difference": -0.0325, "mean_absolute_difference_as_percent_of_the_mean_size": 0.3, "mean_absolute_difference_in_changes_between_members_as_percent_of_their_mean_size": 3.9}, "CCSD(T) against ωB97M-V": {"on_each_member's_sign": {"agree": 4, "disagree": 0}, "on_each_pair's_order": {"agree": 6, "disagree": 0}, "mean_difference": -0.102, "mean_absolute_difference_as_percent_of_the_mean_size": 0.9, "mean_absolute_difference_in_changes_between_members_as_percent_of_their_mean_size": 5.6}}}, {"quantity": "the threshold at 0 K of dissociative attachment, with the electron on what remains, in eV", "methods_and_checks": ["A threshold is the least energy that an electron has to bring for the parts at rest, with no barrier or resonance calculated, and a negative one means that the step gives out energy. Single points in PySCF, in a triple-zeta basis with diffuse functions (quadruple zeta for CCSD(T)), on ωB97X-D3(BJ) structures, with a shared spin–orbit shift and, unless the value is vertical, zero-point energy. A member may never have been made. Each ion has the lowest form that any start reached. Other isomers weren't searched for, and may lie lower. Thresholds of attachment aren't checked against measurements."], "members": [{"member": "e⁻ + WSCl → WS⁻ + Cl", "note": "The methods disagree on the spin of WS⁻: the sextet is lower in PBE0-D3(BJ) and r²SCAN-D4, by up to 0.14 eV. The relaxed WS⁻ is taken as the quartet in every method. The spin–orbit shift, which is only rough for a transition metal's ions, is 0.36 eV for this value. Its own record has more doubts.", "ωB97M-V": 3.05, "PBE0-D3(BJ)": 3.3, "r²SCAN-D4": 3.45, "B2GP-PLYP-D3(BJ)": 3.29, "CCSD(T)": 3.05}, {"member": "e⁻ + WSCl2 → WSCl⁻ + Cl", "note": "The methods disagree on the spin of WSCl⁻: the singlet is lower in r²SCAN-D4, by up to 0.09 eV. The relaxed WSCl⁻ is taken as the triplet in every method. The singlet of WSCl2 lies too close to its triplet to be sure of its spin.", "ωB97M-V": 2.3, "PBE0-D3(BJ)": 2.66, "r²SCAN-D4": 2.95, "B2GP-PLYP-D3(BJ)": 2.53, "CCSD(T)": 2.35}, {"member": "e⁻ + WSCl3 → WSCl2⁻ + Cl", "note": "The methods disagree on the spin of WSCl2⁻: the quartet is lower in PBE0-D3(BJ) and r²SCAN-D4, by up to 0.14 eV. The relaxed WSCl2⁻ is taken as the doublet in every method.", "ωB97M-V": 1.66, "PBE0-D3(BJ)": 1.92, "r²SCAN-D4": 2.05, "B2GP-PLYP-D3(BJ)": 1.96, "CCSD(T)": 1.66}, {"member": "e⁻ + WSCl4 → WSCl3⁻ + Cl", "note": "CCSD(T) is unsure, since its triples move it by 0.60 eV for this value.", "ωB97M-V": 0.13, "PBE0-D3(BJ)": 0.48, "r²SCAN-D4": 0.77, "B2GP-PLYP-D3(BJ)": 0.79, "CCSD(T)": 0.41}], "agreement": {"margin": 0.05, "all methods": {"on_each_member's_sign": {"agree": 4, "disagree": 0}, "on_each_pair's_order": {"agree": 6, "disagree": 0}}, "PBE0-D3(BJ) against ωB97M-V": {"on_each_member's_sign": {"agree": 4, "disagree": 0}, "on_each_pair's_order": {"agree": 6, "disagree": 0}, "mean_difference": 0.305, "mean_absolute_difference_as_percent_of_the_mean_size": 17.1, "mean_absolute_difference_in_changes_between_members_as_percent_of_their_mean_size": 4.5}, "r²SCAN-D4 against ωB97M-V": {"on_each_member's_sign": {"agree": 4, "disagree": 0}, "on_each_pair's_order": {"agree": 6, "disagree": 0}, "mean_difference": 0.52, "mean_absolute_difference_as_percent_of_the_mean_size": 29.1, "mean_absolute_difference_in_changes_between_members_as_percent_of_their_mean_size": 10.9}, "B2GP-PLYP-D3(BJ) against ωB97M-V": {"on_each_member's_sign": {"agree": 4, "disagree": 0}, "on_each_pair's_order": {"agree": 6, "disagree": 0}, "mean_difference": 0.358, "mean_absolute_difference_as_percent_of_the_mean_size": 20.0, "mean_absolute_difference_in_changes_between_members_as_percent_of_their_mean_size": 14.4}, "CCSD(T) against ωB97M-V": {"on_each_member's_sign": {"agree": 4, "disagree": 0}, "on_each_pair's_order": {"agree": 6, "disagree": 0}, "mean_difference": 0.0825, "mean_absolute_difference_as_percent_of_the_mean_size": 4.6, "mean_absolute_difference_in_changes_between_members_as_percent_of_their_mean_size": 9.5}}}]}